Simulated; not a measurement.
{"formula": "Dy2Co12P7", "space_group": "P-6", "property": "Bader charges", "method": {"name": "r²SCAN, with Bader's analysis of the density", "program": "our DFT code", "known_error": "In our tests on ten compounds of lanthanides with 4f in the core, our DFT code's charge on the lanthanide was 0.03 to 0.08 e higher than VASP's, and no other element's differed by more."}, "notes": ["Sites are numbered by element in the order of the structure's list, and are given only where an element's atoms differ by 0.05 e or more.", "A Bader charge is not an oxidation state: in a salt it's usually smaller, and in an alloy it also counts how the atoms share the space.", "Our own script averages the atoms' charges, and gives any maximum of the density on a bond between two like atoms of a non-metal or metalloid to those atoms.", "Electrons between the atoms, as in an electride, count as an atom's unless the density has a maximum there.", "The remaining notes are on the crystal's structure and ground state.", "Dy is calculated as trivalent, with its 4f electrons held in the core, so their moment and levels are left out. Its PAW file is pslibrary's, regenerated with an added f projector that was set by agreement with VASP.", "r²SCAN can give a metal moments that are too large, or that the real one lacks, and can choose the wrong order."], "structure": {"cell": {"a": 8.896, "c": 3.629}, "sites": [["Dy", "1a", 0, 0, 0], ["Dy", "1d", "1/3", "2/3", 0.5], ["Co", "3j", 0.0947, 0.3931, 0], ["Co", "3j", 0.393, 0.2142, 0], ["Co", "3k", 0.0501, 0.7654, 0.5], ["Co", "3k", 0.5471, 0.1209, 0.5], ["P", "1e", "2/3", "1/3", 0], ["P", "3j", 0.078, 0.6344, 0], ["P", "3k", 0.2628, 0.042, 0.5]], "relaxed_in": "r²SCAN", "starting_structure": "a calculated one from the Materials Project"}, "values": {"mean_charges_e": {"Dy": 1.61, "Co": 0.14, "P": -0.69}, "charges_of_unlike_sites_e": {"Co1": 0.07, "Co2": 0.05, "Co3": 0.01, "Co4": 0.41, "P1": -0.46, "P2": -0.71, "P3": -0.75}, "mean_basin_volumes_Å3": {"Dy": 13.9, "Co": 10.3, "P": 13.8}}, "ground_state": {"method": "r²SCAN", "program": "our DFT code", "energy_above_hull_meV_per_atom": 0, "magnetic_order_without_4f_moments": "ferromagnetic"}, "run_times": {"this_property": ["Our DFT code, r²SCAN single point with Bader charges (21 atoms, 504 k-points, spin-polarised): 3.0 min on 16 vCPUs (AMD EPYC)."]}}